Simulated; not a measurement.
{"formula": "PrPt2", "space_group": "Fd-3m", "property": "relaxed structure and ground state", "method": {"name": "LDA", "program": "our DFT code", "in_general": "The crystal is relaxed with density functional theory in our DFT code, a plane-wave PAW code, using LDA, the local density approximation, with spin. DFT starts from a learned potential's guess (PET-MAD or PET-OMat) where that lies near the starting structure, and from the starting structure too where the guess goes far. A few collinear magnetic orders are tried wherever a moment survives, and the relaxation keeps the starting symmetry unless such an order lowers it. All this is at 0 K, for perfectly ordered crystals, without zero-point energy, spin–orbit coupling, a Hubbard U or long-range dispersion forces.", "caveats": ["Holding 4f in the core can leave false steps in formation energy against La and Lu, which keep it in the valence. We haven't measured them in LDA. A frozen 4f shell overstates the lanthanides' contraction. In our r²SCAN tests against measured cells, insulators' volumes were typically 2% too large with Pr or Nd and 1 to 2% too small with Dy to Tm, against 0.5% too large with Y, La or Lu.", "Its PAW files were made for PBE, and in tests two programs' LDA formation energies typically differed by 0.01 eV per atom, and by 0.02 in oxides.", "Our PAW files hold the 4f electrons of Pr in the core, as those of a trivalent ion, so its 4f moments and levels are left out unless a method treats that shell by name."]}, "notes": ["Pr is calculated as trivalent, with its 4f electrons held in the core, so their moment and levels are left out. Its PAW file is pslibrary's, regenerated by Quantum ESPRESSO 7.5's atomic code with an added f projector that was set by agreement with VASP.", "Holding 4f in the core can leave false steps in formation energy against La and Lu, which keep it in the valence. We haven't measured them in LDA. A frozen 4f shell overstates the lanthanides' contraction. In our r²SCAN tests against measured cells, insulators' volumes were typically 2% too large with Pr or Nd and 1 to 2% too small with Dy to Tm, against 0.5% too large with Y, La or Lu."], "structure": {"origin_choice": 2, "cell": {"a": 7.673}, "sites": [["Pr", "8a", 0.125, 0.125, 0.125], ["Pt", "16d", 0.5, 0.5, 0.5]], "relaxed_in": "LDA", "starting_structure": "a measured one from the Crystallography Open Database", "before_relaxation": {"space_group": "Fd-3m", "origin_choice": 2, "cell": {"a": 7.709}, "sites": [["Pr", "8a", 0.125, 0.125, 0.125], ["Pt", "16d", 0.5, 0.5, 0.5]]}}, "values": {"volume_Å3_per_atom": 18.83, "density_g_per_cm3": 15.61, "formation_energy_eV_per_atom": -1.034, "band_gap_eV": 0.0, "magnetic_order_without_4f_moments": "none"}, "measured": ["Measured at an unlisted temperature: a = 7.709 Å (Cryst. Electr. Field Eff. f-Electron Magn., Proc. 4th Int. Conf. 1981, 13, 1982; COD 1538203). The relaxed volume is 1.4% smaller."], "notes_on_the_results": {"notes": ["Relaxed PrPt₂: space group Fd-3m, 6 atoms in the primitive cell, 18.83 Å³ per atom, 15.61 g/cm³", "Neighbours: Pr has 12 Pt at 3.18 Å and 4 Pr at 3.32 Å. Pt has 6 Pt at 2.71 Å and 6 Pr at 3.18 Å [icosahedron].", "Formation energy: −1.034 eV per atom, from double hcp Pr (space group P6_3/mmc) and fcc Pt (space group Fm-3m).", "Magnetism: no moments. No lower state came from starting with parallel spins. Pr's 4f moment is left out, since its 4f electrons are held in the core.", "Band gap (LDA): none, so it is a metal. Its electrons could fill whole bands, but these overlap the next by at least 0.73 eV. The density of states at the Fermi level, averaged over about 0.1 eV, is 0.30 per eV per atom."]}, "run_times": {"this_calculation": ["The learned potential PET-OMat, first guess at the structure, which DFT may not use (6 atoms): 7 s on 4 vCPUs (Intel Xeon).", "Our DFT code, LDA single point, 5 runs (6 atoms): from 2 s (7×7×7 k-mesh, light settings) to 4 s (7×7×7 k-mesh, spin-polarised, light settings) on 4 vCPUs (AMD EPYC), summing to 15 s.", "Our DFT code, LDA relaxation (6 atoms, 7×7×7 k-mesh, 4 steps): 5 s on 4 vCPUs (AMD EPYC).", "Our DFT code, LDA single point with band energies (6 atoms, 432 k-points, bands at 72 k-points): 4 s on 4 vCPUs (AMD EPYC).", "Together these used 2.1 vCPU-minutes."]}}